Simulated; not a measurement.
{"formula": "Hf4Ti2Al3C3", "space_group": "C2/c", "property": "electric field gradients and quadrupole couplings", "method": {"name": "r²SCAN", "program": "dft", "known_error": "In our tests on 74 crystals, 83 quadrupole couplings of various elements lay typically 10% from the measured ones, and within 25% four times in five, though small ones can be far off."}, "notes": ["The gradients are for atoms at rest. Vzz is the tensor's principal value of largest size. A coupling is the size of eQVzz/h, for the isotope's tabulated quadrupole moment Q (Stone, IAEA, INDC(NDS)-0833, 2021). A site's number counts its element's sites in the structure's order.", "Spin–orbit coupling is left out, which can move the gradients at and beside Hf. In our tests it moved some heavy elements' by next to nothing, and Bi's in Bi₂Se₃ by over half."], "structure": {"cell": {"a": 9.6, "b": 5.543, "c": 14.439, "beta": 102.8}, "sites": [["Hf", "8f", 0.1133, 0.0822, 0.0897], ["Hf", "8f", 0.2196, 0.0837, 0.4103], ["Ti", "8f", 0.0574, 0.4162, 0.9207], ["Al", "4e", 0, 0.8851, 0.25], ["Al", "8f", 0.151, 0.4322, 0.2498], ["C", "4c", 0.25, 0.25, 0], ["C", "8f", 0.0817, 0.2548, 0.5]], "relaxed_in": "r²SCAN", "starting_structure": "a calculated one from the Open Quantum Materials Database"}, "values": {"sites": {"Hf1": {"Vzz_1e21_V_per_m2": 9.56, "asymmetry": 0.12, "isotope": "177Hf", "quadrupole_coupling_size_MHz": 779, "highest_NQR_line_MHz": 167}, "Hf2": {"Vzz_1e21_V_per_m2": 9.62, "asymmetry": 0.13, "isotope": "177Hf", "quadrupole_coupling_size_MHz": 784, "highest_NQR_line_MHz": 168}, "Ti": {"Vzz_1e21_V_per_m2": 2.25, "asymmetry": 0.13, "isotope": "49Ti", "quadrupole_coupling_size_MHz": 13.4, "highest_NQR_line_MHz": 2.87}, "Al1": {"Vzz_1e21_V_per_m2": -4.77, "asymmetry": 0.27, "Vzz_axis": "at 90° to its shortest bond (to Al)", "isotope": "27Al", "quadrupole_coupling_size_MHz": 16.9, "highest_NQR_line_MHz": 5.0}, "Al2": {"Vzz_1e21_V_per_m2": -4.76, "asymmetry": 0.27, "Vzz_axis": "at 90° to its shortest bond (to Al)", "isotope": "27Al", "quadrupole_coupling_size_MHz": 16.9, "highest_NQR_line_MHz": 4.99}, "C1": {"Vzz_1e21_V_per_m2": 0.35, "asymmetry": 0.4}, "C2": {"Vzz_1e21_V_per_m2": 0.32, "asymmetry": 0.26}}}, "ground_state": {"method": "r²SCAN", "program": "dft", "energy_above_hull_meV_per_atom": 31, "magnetic_order": "none"}, "notes_on_the_results": {"notes": ["By Löwdin's projections, Al1's p orbital along the axis of Vzz holds 1.05 electrons, and the two across it 0.67 each on average; Al2's p orbital along the axis of Vzz holds 1.05 electrons, and the two across it 0.67 each on average. These counts move charge from anions to cations, so they compare only between sites with like neighbours, and to about 0.03 electron. In our tests such counts followed large changes of a gradient, but not always those of about 10%.", "At Hf1, Hf2, Ti, C1 and C2, a coarser mesh of k-points may change the gradient by up to a quarter, or by 0.04 × 10²¹ V/m² where it is small."]}, "run_times": {"this_property": ["r²SCAN single point with electric field gradients, 2 runs (24 atoms): 36 s (243 k-points) and 84 s (576 k-points) on 16 vCPUs (Intel Xeon).", "r²SCAN single point (24 atoms, 243 k-points): 53 s on 16 vCPUs (Intel Xeon).", "Together these used 46 vCPU-minutes."]}}